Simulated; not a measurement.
{"formula": "RbNaTcBr6", "space_group": "P-31c", "property": "Bader charges", "method": {"name": "r²SCAN+rVV10, with Bader's analysis of the density", "program": "our DFT code", "known_error": "In our tests on over 100 crystals, our DFT code's and VASP's mean charges of an element differed by 0.01 e in the median, and by about 0.3 e at most, in perchlorates, where our DFT code's match a calculation with all the electrons."}, "notes": ["A Bader charge is not an oxidation state: in a salt it's usually smaller, and in an alloy it also counts how the atoms share the space.", "Our own script averages the atoms' charges, and gives any maximum of the density on a bond between two like atoms of a non-metal or metalloid to those atoms.", "The remaining notes are on the crystal's structure and ground state.", "Without a U, the gap in r²SCAN+rVV10 of a compound with moments on an open d shell can be several times too narrow.", "r²SCAN+rVV10 can choose the wrong magnetic order, or give one to a crystal that really has none."], "structure": {"cell": {"a": 7.196, "c": 13.913}, "sites": [["Rb", "2b", 0, 0, 0], ["Na", "2c", "1/3", "2/3", 0.25], ["Tc", "2d", "2/3", "1/3", 0.25], ["Br", "12i", 0.0409, 0.3913, 0.6439]], "relaxed_in": "r²SCAN+rVV10", "starting_structure": "a calculated one from the Alexandria database"}, "values": {"mean_charges_e": {"Rb": 0.86, "Na": 0.87, "Tc": 1.46, "Br": -0.53}, "mean_basin_volumes_Å3": {"Rb": 29.4, "Na": 9.5, "Tc": 13.9, "Br": 41.0}}, "ground_state": {"method": "r²SCAN+rVV10", "program": "our DFT code", "energy_above_hull_meV_per_atom": 64, "magnetic_order": "antiferromagnetic"}, "notes_on_the_results": {"notes": ["The basins leave out 4% of the cell, where the density is under 0.001 electrons per bohr³."]}, "run_times": {"this_property": ["Our DFT code, r²SCAN+rVV10 single point with Bader charges (36 atoms, 54 k-points, spin-polarised): 93 s on 16 vCPUs (Intel Xeon)."]}}